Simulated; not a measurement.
{"formula": "Ba2CuMn2F14", "space_group": "C2/c", "property": "magnetic ground state among collinear orders", "method": {"name": "r²SCAN+U (U = 3 eV on Cu and 1.7 eV on Mn)", "program": "dft", "known_error": "On oxides and halides with a U in our tests, it told rightly whether a magnet has a net moment or is an antiferromagnet in 158 of 184, missed measured ordered moments by 0.3 μB on average, and gave an order to 10 of 11 that really have none. Its competing phases and elements may have used any of our builds. Put on one zero, their energies agreed within 0.13 meV per atom in nine of ten, but about one magnetic run in fifty ended in another state."}, "notes": ["The moments are spins alone, and a site's is that within a sphere whose radius is about 0.4 of its atom's shortest bond.", "A label such as F1 counts that element's sites, in the structure's order.", "In our tests on five chlorides and bromides, the gap in r²SCAN with a U was up to 1.5 eV too narrow. We have tested no fluoride, whose gap may be several eV too narrow.", "Where Cu is beyond divalent, the gap and the moments can be false: r²SCAN with a U gave both to LaCuO₃, whose films are paramagnetic metals (Wang et al., arXiv:2504.07369, 2025)."], "caution": "Some of these results are doubtful; see the notes after them.", "values": {"magnetic_order": "ferrimagnetic", "kind_of_order_is_decided_in_this_method": false, "net_moment_μB_per_formula_unit": 5.0, "magnetisation_T": 0.21, "site_moments_μB": {"Cu": -0.77, "Mn": 2.46, "F1": 0.04, "F2": -0.05, "F4": 0.03}, "list_of_orders": [{"order": "spins opposed in all of the Cu–Mn pairs at 3.62 Å, all of the Mn–Mn pairs at 5.35 Å and none of the Cu–Mn pairs at 5.50 Å", "energy_meV_per_magnetic_atom": -1.7}, {"order": "the ground state's order (spins opposed in all of the Cu–Mn pairs at 3.62 Å, none of the Mn–Mn pairs at 5.35 Å and all of the Cu–Mn pairs at 5.50 Å)", "energy_meV_per_magnetic_atom": -1.7}, {"order": "spins opposed in all of the Cu–Mn pairs at 3.62 Å, all of the Mn–Mn pairs at 5.35 Å and all of the Cu–Mn pairs at 5.50 Å", "energy_meV_per_magnetic_atom": -1.7}, {"order": "parallel spins", "energy_meV_per_magnetic_atom": 0}]}, "structure": {"cell": {"a": 14.008, "b": 5.175, "c": 14.969, "beta": 89.2}, "sites": [["Ba", "8f", 0.1692, 0.4446, 0.127], ["Cu", "4a", 0, 0, 0], ["Mn", "8f", 0.131, 0.4922, 0.3783], ["F", "8f", 0.0131, 0.4404, 0.8431], ["F", "8f", 0.0608, 0.0491, 0.1056], ["F", "8f", 0.0842, 0.3192, 0.4773], ["F", "8f", 0.1407, 0.2121, 0.3098], ["F", "8f", 0.1335, 0.2174, 0.9487], ["F", "8f", 0.1837, 0.3207, 0.7878], ["F", "8f", 0.2506, 0.4302, 0.4199]], "relaxed_in": "r²SCAN+U (U = 3 eV on Cu and 1.7 eV on Mn)", "starting_structure": "a calculated one from the Materials Project"}, "ground_state": {"method": "r²SCAN+U", "program": "dft", "energy_above_hull_meV_per_atom": 58}, "notes_on_the_results": {"notes": ["By their coarse meshes of k-points, the list's energies can be several meV off.", "The magnetic order is undecided, since the lowest states are too close to rank with confidence. One of them has opposed spins and no net moment, and the values are for another. Spins are opposed in all of the Cu–Mn pairs at 3.62 Å and in all at 3.67 Å.", "This is the lowest state found from 18 collinear starts. The list's distances and energies, per Cu or Mn atom, are from rougher runs with fewer k-points, on the structure relaxed from parallel spins. With the full k-points, and relaxed only where that promised a gain, this state lies 1.7 meV per Cu or Mn atom below parallel spins. Relaxing this order promised next to no gain, so its structure is the one to which the parallel start relaxed. In the rougher runs, an opposed order at −1.7 meV per Cu or Mn atom has a gap in r²SCAN+U that is 0.18 eV narrower than parallel spins'. The list leaves out further states, from −1.6 up.", "The electrons with a U may settle in several states, and this is the lowest that a search found in this cell."]}}